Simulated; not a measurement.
{"formula": "LiZn(CO3)(OH)", "space_group": "Pmn2_1", "property": "doping limits", "method": {"name": "r²SCAN supercells of the charged native defects, at one k-point, corrected for their size, and set against HSE06's band edges", "program": "VASP 6.6.1, with our DFT code for the band edges and the permittivity, and pydefect 0.10.1 for the correction", "known_error": "Where two crystals' limits differed by 0.75 eV or more, the one with the lower value had reached the higher measured carrier density in 26 of 26 p-type pairs, mostly against three oxides, and 36 of 47 n-type ones, and in wide gaps the limits can be too hopeful by 0.7 eV or more."}, "notes": ["A limit is the Fermi level at which the first of these native defects costs nothing, and says nothing of whether a dopant dissolves or is shallow.", "The remaining notes are on the crystal's structure and ground state.", "The gap in r²SCAN is typically 20 to 30% too narrow, by our tests."], "caution": "Some of these results are doubtful; see the notes after them.", "structure": {"cell": {"a": 3.305, "b": 5.292, "c": 9.531}, "sites": [["Li", "2a", 0, 0.1668, 0], ["Zn", "2a", 0, 0.4295, 0.338], ["H", "2a", 0, 0.6283, 0.029], ["C", "2a", 0, 0.9413, 0.2715], ["O", "2a", 0, 0.1485, 0.1996], ["O", "2a", 0, 0.5258, 0.9436], ["O", "2a", 0, 0.728, 0.2079], ["O", "2a", 0, 0.9549, 0.4061]], "relaxed_in": "r²SCAN", "starting_structure": "a calculated one from the Open Quantum Materials Database"}, "values": {"host_band_gap_eV": 5.92, "p_type_limit_above_valence_band_eV": 1.74, "n_type_limit_below_conduction_band_eV": 2.1, "growth_for_these_limits": "the best for each doping", "are_only_lower_bounds": true}, "ground_state": {"method": "r²SCAN", "program": "our DFT code", "energy_above_hull_meV_per_atom": 0, "magnetic_order": "none"}, "notes_on_the_results": {"notes": ["The limits are from vacancies of Li, Zn, H, C and O; the vacancies of whole OH and CO₃ ions; interstitial Li, Zn, H, C and O; the antisites O on Li, O on Zn, O on H, O on C, Li on O, Zn on O, Zn on Li, H on O, C on O, C on H, Li on Zn, H on Zn and H on C. Of the sites of O, only three were calculated. Net charges are in brackets, with any spin. With its electrons paired, each is taken at its usual charges, or, if it has none, at growing charges of both signs, up to one that is too great for it, and beyond 4 only as far as its ions' full charges lead. Unpaired electrons are tried where one of those states has a level for them. A listed state needn't be the defect's stable one anywhere in the gap, and at a high charge may include carriers that the host traps beside it. No molecular ion was calculated as an interstitial. The supercell has 96 atoms, and its images lie 10.6 Å apart. There, at one mean-value k-point, away from Γ, VASP relaxed 175 defect structures with PBEsol, and then, with r²SCAN, each defect's best at each charge that it held. A relaxation stops, often at its first step in the second functional, once it is predicted to gain under 4 meV more in the first or 8 meV in the second, and that gain is counted. One that runs out of steps may have up to 50 meV left. The size correction (after Kumagai and Oba) uses a static permittivity of 4.6 to 7.7 by axis.", "Aligned by the mean electrostatic potential, HSE06's valence-band top lies 0.94 eV below r²SCAN's, and its conduction-band bottom 0.46 eV above r²SCAN's, whose gap is 4.52 eV with the supercell's settings. The chemical potentials are bounded by the crystal's competing phases, calculated in our DFT code with r²SCAN at 0 K, and by H₂ and O₂ at 1000 K and 1 bar, with free energies from CODATA and the NIST-JANAF tables. Any lower form of its own formula is ignored.", "p-type limit: 1.74 eV, counted from the valence-band top into the gap. With the Fermi level there, Zn on Li (+) costs nothing. This is in the growth that favours p-type doping most, with chemical potentials, counted from the elements at 0 K, of −3.28 eV for Li, −2.28 eV for Zn, −1.02 eV for H, −2.29 eV for C and −1.10 eV for O, in equilibrium with O₂ gas at 1000 K and 1 bar, solid Li₂CO₃ from the Materials Project, solid ZnCO₃ from the Materials Project and solid H₂O from the Materials Project.", "In that growth, with the Fermi level at the valence-band top, the formation energies, in the order in which the donors would pin it, are −1.74 eV for Zn on Li (+), −1.26 eV for interstitial H (+), −1.09 eV for interstitial Li (+), −1.91 eV for interstitial Zn (2+), −0.94 eV for the O vacancy (2+), −0.88 eV for the CO₃ vacancy (2+), −0.91 eV for Li on O (3+), −0.09 eV for the OH vacancy (+), −0.18 eV for interstitial C (4+), 0.04 eV for Zn on O (4+), 0.16 eV for C on H (3+), 0.60 eV for Zn on O (3+, spin 1/2), 0.64 eV for Zn on O (2+), 1.42 eV for interstitial C (3+, spin 1/2), 0.51 eV for H on O (+), 1.25 eV for Li on O (2+, spin 1/2), 2.11 eV for C on H (2+, spin 1/2), 3.53 eV for O on Li (3+), 1.38 eV for Li on O (+), 1.69 eV for the O vacancy (+, spin 1/2), 5.14 eV for O on Zn (3+, spin 1/2), 2.09 eV for interstitial Zn (+, spin 1/2), 2.12 eV for the CO₃ vacancy (+, spin 1/2), 4.41 eV for C on O (2+), 4.43 eV for O on Zn (2+), 4.76 eV for O on C (2+), 2.63 eV for O on H (+), 3.85 eV for Zn on O (+, spin 1/2), 4.19 eV for O on Li (+), 4.80 eV for O on C (+, spin 1/2), 4.92 eV for O on Zn (+, spin 1/2) and 7.72 eV for C on O (+, spin 1/2). Where a defect costs more at a greater charge, by these energies it never takes that charge with the Fermi level in the gap. For a lower form of Zn on O (2+), a lower form of Zn on O (4+) and C on O (4+) there is only a rough estimate from PBEsol, by which each would pin the Fermi level later. Zn on Li (+) has 4 O at 1.92 to 2.00 Å, where Li had 4 O at 1.90 to 1.99 Å.", "n-type limit: 2.10 eV, counted from the conduction-band bottom into the gap. With the Fermi level there, Li on Zn (−) costs nothing. This is in the growth that favours n-type doping most, with chemical potentials, counted from the elements at 0 K, of −2.86 eV for Li, −1.45 eV for Zn, −0.71 eV for H, −0.95 eV for C and −1.82 eV for O, in equilibrium with H₂ gas at 1000 K and 1 bar, solid Li₂CO₃ from the Materials Project, solid ZnCO₃ from the Materials Project and solid ZnO from the Materials Project.", "In that growth, with the Fermi level at the conduction-band bottom, the formation energies, in the order in which the acceptors would pin it, are −2.10 eV for Li on Zn (−), −1.94 eV for the Li vacancy (−), −1.26 eV for the H vacancy (−), −2.33 eV for interstitial O (2−), −1.15 eV for H on Zn (−), −2.10 eV for the Zn vacancy (2−), −3.72 eV for O on Zn (4−), −2.32 eV for O on Zn (3−, spin 1/2), −2.04 eV for H on C (3−), 0.04 eV for H on C (2−, spin 1/2), 0.08 eV for O on C (4−), 0.08 eV for interstitial H (−), 0.87 eV for O on C (3−, spin 1/2), 0.35 eV for interstitial O (−, spin 1/2), 1.05 eV for O on Zn (2−), 1.09 eV for the Zn vacancy (−, spin 1/2), 2.48 eV for O on C (2−), 4.27 eV for Li on O (3−), 3.43 eV for C on O (2−), 1.78 eV for O on H (−), 4.29 eV for Zn on O (2−), 4.53 eV for Li on O (2−, spin 1/2), 2.30 eV for O on Li (−), 3.30 eV for Li on O (−), 4.05 eV for O on Zn (−, spin 1/2), 4.37 eV for Zn on O (−, spin 1/2), 4.66 eV for C on O (−, spin 1/2) and 4.90 eV for O on C (−, spin 1/2). Where a defect costs more at a greater charge, by these energies it never takes that charge with the Fermi level in the gap. For the C vacancy (4−), O on Li (3−), a lower form of O on Zn (4−), O on C (6−), a lower form of Li on O (−), a lower form of Li on O (3−) and Zn on O (4−) there is only a rough estimate from PBEsol, by which each would pin the Fermi level later. Li on Zn (−) has 4 O at 1.94 to 2.00 Å, where Zn had 4 O at 1.95 to 2.01 Å.", "HSE06 often falls short in a gap this wide. DD-RSH-CAM, a hybrid whose exact exchange follows the crystal's screening in r²SCAN, puts the band edges 9.0 eV apart, by our DFT code and without spin–orbit coupling. In oxides that is often 0.5 eV or more too wide. With its edges in place of HSE06's, the same defects would give a p-type limit of 3.97 eV and an n-type limit of 2.97 eV. That can't be trusted across so large a difference, but the limits from HSE06 are probably too hopeful.", "The OH vacancy (2+), O on Zn (4+), O on H (3+), O on H (2+), O on C (4+), O on C (3+), C on O (6+) and C on O (5+) are left out, since each doesn't hold that charge here, and takes electrons from the valence band or from distant atoms. O on H (3−), O on H (2−), C on O (4−) and C on O (3−) are left out, since each doesn't hold that charge here, and gives electrons to the conduction band or to distant atoms. O on Li (2+) is left out, since it gave no energy, so a limit may in truth lie deeper in the gap. Whether a defect holds a charge was tested only in PBEsol or r²SCAN, so a state that is left out might be held with the Fermi level between r²SCAN's band edge and HSE06's. One of the runs for each of O on Li (+), Li on O (3+), C on O (2+), C on O (4+), C on O (6+) and O on Li (3−) gave no usable energy, so a cheaper form may have been missed. A hole or an electron in a wide orbital that is made of a band's own states is taken to move with that band's edge from r²SCAN to HSE06. The formation energies above include that change, which is 0.94 eV for O on Zn (3+, spin 1/2)."]}, "run_times": {"this_property": ["Our DFT code, r²SCAN single point (16 atoms, 60 k-points): 9 s on 4 vCPUs (Intel Xeon).", "Our DFT code, HSE06 single point with band energies (16 atoms, 30 k-points, bands at 3 k-points): 36 s on 16 vCPUs (AMD EPYC).", "Our DFT code, r²SCAN single point with band energies (16 atoms, 150 k-points, bands at 4 k-points): 14 s on 4 vCPUs (Intel Xeon).", "Our DFT code, r²SCAN DFPT Γ-point phonons, permittivity and Born charges with their ground state (16 atoms, 60 k-points, further k-points of its own for the field's response): 35 s on 16 vCPUs (AMD EPYC).", "pydefect, finite-size charge corrections, 226 runs: 2 to 4 s each on 4 vCPUs, summing to 9.7 min.", "Our DFT code, r²SCAN DFPT permittivity and Born charges with their ground state (16 atoms, 60 k-points, further k-points of its own for the field's response): 11 s on 16 vCPUs (AMD EPYC).", "Our DFT code, RPA@r²SCAN dielectric matrix at one q-point with its ground state (16 atoms, 4 k-points, 695 empty bands, 150 eV screening cutoff): 10 s on 16 vCPUs (AMD EPYC).", "Our DFT code, DD-RSH-CAM single point (16 atoms, 30 k-points): 24 s on 16 vCPUs (AMD EPYC).", "Our DFT code, DD-RSH-CAM's screened stand-in single point with band energies (16 atoms, 30 k-points, bands at 3 k-points): 45 s on 16 vCPUs (Intel Xeon).", "Its runs, timed or not, include those on the perfect crystal, and any on an element, but not those behind its hull of competing phases."]}}